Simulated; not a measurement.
{"formula": "Y3TaO7", "space_group": "C222_1", "property": "surface energy and band edges", "of": {"face": "(1 1 0)", "terminations": ["O, with 2 O at 0.23 Å beneath it as cut", "O, with O at 1.39 Å, O at 1.48 Å and O at 1.57 Å beneath it as cut"]}, "method": {"name": "r²SCAN on a slab, with HSE06 for the band edges that are marked so", "program": "dft", "known_error": "In our tests on ten faces, ionisation energies were on average 0.4 eV off in HSE06 and 0.8 in r²SCAN, and up to 1.1 and 1.7 too low (MgO), and seven faces' affinities 0.3 and 0.4 eV off on average, and up to 0.9 and 1.2; the surface energy is untested."}, "notes": ["The band edges are the crystal's own, and leave out the face's states in the gap, which either side may hold.", "The cut parts a slightly buckled plane of atoms, and a face that ends in the whole plane can have very different values.", "The cut breaks 16.7 Y–O (2.20 to 2.98 Å) and 2.1 Ta–O (2.02 Å) bonds per nm², for the two new faces together.", "The slab's two sides differ, so its energy and stress are their means, and any pair of numbers is in the order of the terminations.", "The slab is bare and stoichiometric. A learned potential (PET-OMat) chose its cut and starting positions, from which r²SCAN relaxed it, with its middle held. A reconstruction may have been missed.", "The values leave out spin–orbit coupling.", "The remaining notes are on the crystal's structure and ground state.", "In a wide-gap oxide of Ti, V, Nb, Ta, Mo or W, the gap in r²SCAN is typically 0 to 15% below the measured edge of absorption, by our tests."], "values": {"mean_surface_energy_J_per_m2": 1.17, "ionisation_energy_eV": [6.33, 7.1], "electron_affinity_eV": [2.24, 3.01], "ionisation_energy_hse06_eV": [7.04, 7.83], "electron_affinity_hse06_eV": [1.86, 2.65], "filled_surface_states_above_valence_top_eV": 0.36, "mean_tensile_surface_stress_averaged_over_directions_N_per_m": 2.0, "outer_atoms_move_out_from_slab_middle_A": [{"O": -0.13}, {"O": -0.2}]}, "structure": {"cell": {"a": 7.506, "b": 10.491, "c": 7.431}, "sites": [["Y", "4a", -0.0327, 0, 0], ["Y", "8c", 0.2328, 0.2675, 0.2579], ["Ta", "4a", 0.4982, 0, 0], ["O", "4b", 0, 0.1396, 0.25], ["O", "4b", 0, 0.4331, 0.25], ["O", "4b", 0, 0.8711, 0.25], ["O", "8c", 0.1803, 0.3717, 0.5423], ["O", "8c", 0.2046, 0.3772, 0.9755]], "relaxed_in": "r²SCAN", "starting_structure": "a measured one from the Crystallography Open Database", "slab": {"atoms": 66, "thickness_A": 18.3, "surface_cell": {"a": 6.45, "b": 7.43, "gamma": 90.0}}}, "ground_state": {"method": "r²SCAN", "program": "dft", "energy_above_hull_meV_per_atom": 0, "magnetic_order": "none"}, "run_times": {"this_property": ["The learned potential PET-OMat, first guess at the structure, which DFT may not use (22 atoms): 11 s on 4 vCPUs (AMD EPYC).", "The learned potential PET-OMat, screening and relaxations of candidate slabs, 4 runs: from 2.4 min (at most 200 atoms, 1 face) to 6.5 min (at most 128 atoms, 13 faces) on 16 vCPUs, summing to 14 min.", "r²SCAN relaxation in a fixed cell, 6 runs (cell with vacuum): from 1.7 min (44 atoms, 9 k-points, 7 steps) to 22 min (132 atoms, 6 k-points, 8 steps) on 16 vCPUs (AMD EPYC), summing to 49 min.", "r²SCAN single point, 9 runs (cell with vacuum): from 30 s (88 atoms, 2 k-points) to 2.6 min (132 atoms, 6 k-points) on 16 vCPUs (AMD EPYC), summing to 10 min.", "r²SCAN single point, 4 runs: from 20 s (22 atoms, 48 k-points) to 55 s (44 atoms, 4 k-points, cell with vacuum) on 4 vCPUs (AMD EPYC), summing to 2.3 min.", "r²SCAN single point with band energies, 3 runs (cell with vacuum): from 2.2 min (66 atoms, 16 k-points, bands at 20 k-points) to 16 min (132 atoms, 6 k-points, bands at 14 k-points) on 16 vCPUs (AMD EPYC), summing to 20 min.", "r²SCAN single point with band energies, 2 runs (22 atoms, bands at 1 k-point): 18 s (3×3×3 k-mesh) and 21 s (36 k-points) on 4 vCPUs (AMD EPYC).", "HSE06 single point with band energies (22 atoms, 3×3×3 k-mesh, bands at 4 k-points): 90 s on 16 vCPUs (Intel Xeon).", "HSE06 single point (88 atoms, 2 k-points, cell with vacuum): 13 min on 32 vCPUs (AMD EPYC).", "HSE06 single point (44 atoms, 4 k-points, cell with vacuum): 5.7 min on 16 vCPUs (AMD EPYC).", "Together these used 34 vCPU-hours.", "These runs were for 3 cuts of its faces together."]}}